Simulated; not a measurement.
{"formula": "Sr7CaMn5Ti3O24", "space_group": "Cm", "property": "refractive index and optical absorption", "method": {"name": "r²SCAN+U by independent particles, moved to HSE06's gap, without excitons, local fields, phonons or spin–orbit coupling", "program": "dft", "known_error": "We have no test on magnets, and in our tests on 54 other crystals with direct gaps over 1.2 eV, it missed the refractive index measured below the gap by 3% on average."}, "notes": ["The onsets share the error of HSE06's gap. In our tests on 44 magnetic insulators of 3d metals, HSE06 missed the measured gap, mostly an edge of absorption, by 0.7 eV on average, and was usually too wide.", "The remaining notes are on the crystal's structure and ground state.", "In our tests on oxides, the gap in r²SCAN with a U missed measured ones by 0.5 eV on average, and was about as often too wide as too narrow.", "r²SCAN+U can choose the wrong magnetic order, or give one to a crystal that really has none."], "caution": "Some of these results are doubtful; see the notes after them.", "structure": {"cell": {"a": 10.866, "b": 10.842, "c": 7.648, "beta": 90.02}, "sites": [["Sr", "2a", 0, 0, 0], ["Sr", "2a", 0.0002, 0, 0.4923], ["Sr", "2a", 0.4961, 0, 0.0009], ["Sr", "4b", 0.2487, 0.2481, 0.0004], ["Sr", "4b", 0.2484, 0.2486, 0.4928], ["Ca", "2a", 0.4959, 0, 0.4879], ["Mn", "2a", 0.2491, 0, 0.2473], ["Mn", "2a", 0.2489, 0, 0.7458], ["Mn", "2a", 0.7476, 0, 0.2474], ["Mn", "4b", 0.4982, 0.2492, 0.2473], ["Ti", "2a", 0.7476, 0, 0.7449], ["Ti", "4b", 0.498, 0.2487, 0.7451], ["O", "2a", 0.2391, 0, 0.9984], ["O", "2a", 0.2647, 0, 0.4958], ["O", "2a", 0.7639, 0, 0.4916], ["O", "2a", 0.7327, 0, 1.0024], ["O", "4b", 0.1204, 0.3774, 0.2693], ["O", "4b", 0.1215, 0.3762, 0.7291], ["O", "4b", 0.1242, 0.125, 0.2577], ["O", "4b", 0.1257, 0.1231, 0.7367], ["O", "4b", 0.3717, 0.1226, 0.7554], ["O", "4b", 0.3727, 0.3743, 0.2305], ["O", "4b", 0.3729, 0.3742, 0.7606], ["O", "4b", 0.3741, 0.1239, 0.2387], ["O", "4b", 0.4865, 0.252, 0.4918], ["O", "4b", 0.5104, 0.2464, 1.0021]], "relaxed_in": "r²SCAN+U (U = 1.7 eV on Mn and 1.4 eV on Ti)", "starting_structure": "a calculated one from the Materials Project"}, "values": {"refractive_index_at_long_wavelengths": 2.45, "electronic_permittivity": 5.99, "refractive_index_at_589_nm": 2.74, "refractive_index_at_589_nm_by_polarisation": {"along c": 2.65, "along b": 2.77, "along a": 2.78}, "birefringence_at_long_wavelengths": 0.037, "birefringence_at_589_nm": 0.13, "abbe_number": null, "onset_of_direct_absorption_at_1_per_μm_eV": 2.26, "onset_above_band_gap_eV": 0.46, "onset_of_direct_absorption_at_10_per_μm_eV": 2.7, "direct_absorption_at_589_nm_per_μm": 0.3, "efficiency_of_an_ideal_solar_cell_0.5_μm_thick_by_direct_absorption_percent": 14.8}, "ground_state": {"method": "r²SCAN+U", "program": "dft", "energy_above_hull_meV_per_atom": 27, "magnetic_order": "ferrimagnetic", "kind_of_order_is_decided_in_this_method": false}, "notes_on_the_results": {"notes": ["Every transition is moved up by 1.02 eV, which makes the least direct gap 1.80 eV, as in HSE06. That is also its band gap. The calculated cell is nearly 4 copies of a smaller one, whose bands it folds together, so the least direct gap here may be an indirect gap of that smaller cell.", "The transition across r²SCAN+U's least direct gap, at Γ in this cell's folded zone, is forbidden or nearly so: its Kane energy 2|p|²/m is under 0.01 eV. The first transition at that point whose mean Kane energy is 1 eV or more lies 0.49 eV higher.", "Direct absorption that is under 1 per μm, but can still matter in a thick piece, begins at the least direct gap of 1.80 eV.", "Some polarisation reaches 1 per μm at 2.25 eV, and at 2.49 eV all of them do, a spread of 0.25 eV. The first polarisation lies along a and the last along c, 89° apart.", "Up to 9 eV, the mean ε₂, smoothed by 0.1 eV, has peaks of 4.6 at 3.1 eV, 7.3 at 5.1 eV and 7.2 at 5.9 eV.", "Light of 589 nm lies above the direct gap, so the index there is the real part of a complex one, which we haven't tested and which can change fast with the wavelength. The mean index rises by 0.3208 from 656 to 486 nm, for an Abbe number of 5.4, which doesn't count, since the crystal absorbs at or near those wavelengths.", "Sunlight (AM1.5G) offers 19.6 mA/cm² above the band gap of 1.80 eV, of which a film 500 nm thick on a mirror, with no reflection at its front, absorbs 10.8. With only the radiative loss of a perfect absorber with that gap, a film's efficiency would be 14.8%. That is as uncertain as the absorption near the edge.", "The shift exceeds the gap that it corrects, so the strength of the absorption near the edge is uncertain. Where that absorption is strong, the index is uncertain too, even at long wavelengths. In a magnet one shift for all transitions is crude, and those within an ion's own shell, which colour many such crystals, are missing.", "The remaining notes are on the crystal's structure and ground state.", "The magnetic order is undecided, since the lowest states are too close to rank with confidence.", "In rougher runs, whose k-points may differ, another magnetic order lies only 1.5 meV per Mn above the one that is given, and has a gap in r²SCAN+U that is about 0.3 eV narrower."]}, "run_times": {"this_property": ["HSE06 single point (40 atoms, 16 k-points, spin-polarised): 1.9 min on 16 vCPUs (Intel Xeon).", "r²SCAN+U single point with independent-particle optics (40 atoms, 96 k-points, 24-point k-mesh for the optics, 353 bands, k·p interpolation between the k-points, spin-polarised): 4.8 min on 16 vCPUs (AMD EPYC).", "r²SCAN+U single point with independent-particle optics (40 atoms, 96 k-points, 1 k-point for the optics, 129 empty bands, spin-polarised): 3.7 min on 16 vCPUs (AMD EPYC).", "Together these used 2.8 vCPU-hours."]}}